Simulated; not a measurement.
{"material": "amorphous Hf₅₆Nb₂₂La₁₆Y₆ oxide", "family": "amorphous high-κ oxides", "design": {"base": "Hf", "second": "Nb", "second_percent": 22, "third": "La", "third_percent": 16, "fourth": "Y", "fourth_percent": 6, "nitrogen": 0}, "nominal_atomic_percent": {"Hf": 18.67, "La": 5.33, "Nb": 7.33, "O": 66.67, "Y": 2.0}, "method": "One cell of this glass, which learned potentials quenched from the melt and DFT then relaxed. One cell's values scatter about the glass's. Springs kept the hot anions from pairing. So fast a quench leaves more disorder than a real glass has, and the composition may really crystallise or unmix. VASP then calculated the cells in r²SCAN+rVV10 at one k-point, without spin. A cell counts as relaxed if no force is over 0.15 eV/Å. A learned potential proposes how the ions follow a strain or a field, and directions in which it slides are pinned. That can leave one cell's modulus a fifth too high. The moduli are Voigt's averages, an upper bound. Neighbours are counted within 1.32 times the cation's usual distance to its three nearest anions, and their means are over the cations. The mean bond length averages each kind of bond's median. The formation energy is from the elements' crystals and molecules, whose runs had their own cutoff and k-meshes, with no correction. The electrons' responses are plain r²SCAN's. The spectrum is of independent electrons on a finer mesh, with the empty bands raised by HSE06's shift. Tauc's line is fitted where α is 30,000 to 200,000 per cm, and no gap is given where it ends well below the cells' lowest transitions. The index is at 633 nm, from ε∞ in a finite field, with that spectrum's dispersion.", "check_against_measurements": {"summary": "Against measurements on dense films and bulk glasses of oxides and oxynitrides, this method's mean error, and its root-mean-square error in a change, were: density 1% low and 5% (45 cases); Young's modulus 18% low and 21% (29 cases); index 1% high and 3% (34 cases); dielectric constant κ 3% low and 37% (76 cases); Tauc gap 13% low and 23% (31 cases, and 1 with no value). Over amorphous materials of all sorts, they were 1% high and 2% for 50 bond lengths, and 1% high and 13% for 53 coordination numbers. No formation energy or thermal conductivity was compared.", "properties": {"density": {"bar": "met", "least_change_taken_as_resolved": "12%"}, "Young's modulus": {"bar": "missed, with an error in a change of 21% (23% among films), against a bar of 11% and 64% for predicting no change", "least_change_taken_as_resolved": "26%"}, "refractive index": {"bar": "missed, with an error in a change of 4.1% among films, against a bar of 3.5% and 19% for predicting no change", "least_change_taken_as_resolved": "7%"}, "dielectric constant κ": {"bar": "missed, with an error in a change of 37% (45% among films), against a bar of 15% and 90% for predicting no change", "least_change_taken_as_resolved": "57%"}, "Tauc gap": {"bar": "missed, with an error in a change of 23%, against a bar of 9% and 39% for predicting no change", "least_change_taken_as_resolved": "26%"}, "mean bond length": {"bar": "missed, with an error in a change of 2.7% among films, against a bar of 2% and 22% for predicting no change", "least_change_taken_as_resolved": "4%"}, "mean coordination number": {"bar": "missed, with an error in a change of 13% (15% among films), against a bar of 10% and 69% for predicting no change", "least_change_taken_as_resolved": "17%"}}}, "atoms_in_the_cell": {"Hf": 19, "La": 5, "Nb": 7, "O": 66, "Y": 2}, "density_g_per_cm3": 7.353, "youngs_modulus_gpa": 104.185, "mean_coordination": 6.333, "mean_bond_length_angstrom": 2.164, "formation_energy_ev_per_atom": -3.554, "static_dielectric_constant": 18.078, "refractive_index": 2.072, "tauc_gap_ev": 4.586, "bulk_modulus_gpa": 109.157, "shear_modulus_gpa": 38.848, "electronic_dielectric_constant": 4.149, "hse06_gap_between_levels_at_gamma_ev": 4.392, "failures": [], "structure_from_the_learned_potential": {"cubic_cell_side_angstrom": 11.062, "positions_angstrom": {"Hf": [[10.678, 4.807, 1.36], [3.559, 8.899, 5.106], [10.724, 10.427, 11.011], [6.86, 8.314, 4.441], [8.44, 10.813, 8.865], [3.739, 1.951, 7.233], [2.523, 7.831, 8.701], [8.307, 7.725, 1.109], [1.432, 8.015, 1.077], [10.463, 7.466, 9.42], [9.456, 2.354, 4.358], [1.806, 2.981, 3.97], [8.333, 5.515, 3.872], [5.19, 9.475, 7.762], [0.67, 10.821, 3.086], [8.806, 4.746, 9.655], [7.846, 3.146, 1.418], [11.007, 1.895, 7.954], [1.812, 5.031, 9.515]], "La": [[4.003, 10.731, 2.121], [10.86, 4.906, 6.598], [5.555, 5.91, 9.704], [5.706, 1.958, 10.158], [2.606, 10.927, 9.63]], "Nb": [[4.988, 4.301, 2.359], [0.769, 6.802, 3.903], [5.904, 0.853, 5.05], [5.058, 7.292, 1.997], [7.933, 11.055, 1.574], [2.142, 2.329, 0.836], [8.775, 10.527, 5.695]], "O": [[3.414, 6.014, 8.673], [4.377, 3.158, 8.597], [2.452, 10.141, 4.006], [7.194, 5.02, 8.229], [3.665, 1.194, 0.271], [2.192, 1.219, 2.514], [8.571, 8.67, 5.644], [6.271, 7.673, 0.564], [1.024, 3.699, 8.272], [7.394, 1.458, 8.635], [10.211, 0.054, 1.708], [7.062, 10.395, 4.559], [4.58, 10.842, 5.857], [8.726, 4.065, 5.344], [9.436, 3.828, 2.875], [2.651, 3.841, 10.87], [0.935, 3.442, 1.901], [0.535, 8.526, 3.048], [0.958, 9.124, 9.513], [9.325, 6.226, 2.075], [5.71, 2.905, 1.318], [7.374, 6.498, 5.32], [4.731, 6.012, 3.378], [5.459, 8.388, 5.918], [2.785, 2.611, 5.591], [7.09, 7.053, 2.819], [1.09, 4.816, 4.426], [9.27, 8.805, 8.592], [5.034, 8.776, 3.429], [0.212, 1.703, 3.778], [7.953, 1.417, 5.514], [6.158, 10.799, 1.255], [3.389, 3.51, 2.775], [7.112, 4.207, 10.732], [9.458, 3.664, 0.28], [9.654, 0.204, 7.187], [10.964, 5.413, 10.414], [10.182, 6.509, 4.724], [10.102, 10.714, 4.47], [0.909, 6.665, 8.144], [9.526, 6.118, 8.116], [3.96, 9.018, 9.5], [10.697, 2.506, 6.086], [5.58, 2.334, 6.219], [5.131, 1.277, 3.517], [8.585, 10.076, 10.893], [7.132, 10.126, 7.424], [7.854, 1.487, 0.289], [8.609, 6.719, 10.401], [1.873, 1.179, 7.889], [3.45, 8.173, 1.531], [1.013, 1.335, 10.895], [8.155, 1.512, 2.831], [10.479, 8.305, 0.387], [4.754, 5.557, 0.949], [1.487, 10.075, 1.091], [1.972, 6.934, 10.571], [3.148, 8.93, 7.076], [6.086, 7.817, 8.515], [4.573, 0.368, 8.433], [6.872, 4.305, 3.034], [9.46, 3.328, 8.32], [8.218, 9.308, 2.387], [10.254, 0.568, 9.466], [1.091, 6.218, 2.071], [2.218, 7.381, 4.919]], "Y": [[7.851, 7.336, 7.395], [7.506, 3.115, 7.119]]}}, "structure_relaxed_by_dft": {"cubic_cell_side_angstrom": 11.047, "positions_angstrom": {"Hf": [[10.66, 4.8, 1.374], [3.552, 8.893, 5.096], [10.712, 10.429, 11.006], [6.831, 8.287, 4.454], [8.451, 10.786, 8.851], [3.747, 1.965, 7.219], [2.511, 7.828, 8.677], [8.319, 7.731, 1.102], [1.425, 8.0, 1.102], [10.473, 7.447, 9.419], [9.437, 2.346, 4.361], [1.795, 2.975, 3.963], [8.325, 5.515, 3.868], [5.185, 9.464, 7.753], [0.658, 10.811, 3.092], [8.804, 4.733, 9.645], [7.834, 3.143, 1.42], [10.996, 1.892, 7.938], [1.804, 5.031, 9.509]], "La": [[3.975, 10.689, 2.101], [10.833, 4.894, 6.596], [5.565, 5.903, 9.686], [5.706, 1.945, 10.155], [2.598, 10.918, 9.6]], "Nb": [[4.978, 4.29, 2.366], [0.749, 6.793, 3.911], [5.888, 0.852, 5.023], [5.061, 7.271, 1.988], [7.919, 0.002, 1.581], [2.138, 2.327, 0.846], [8.738, 10.505, 5.698]], "O": [[3.418, 6.015, 8.708], [4.411, 3.166, 8.589], [2.438, 10.119, 3.996], [7.202, 5.024, 8.219], [3.652, 1.186, 0.256], [2.184, 1.218, 2.516], [8.557, 8.643, 5.621], [6.277, 7.673, 0.573], [1.028, 3.688, 8.267], [7.394, 1.445, 8.625], [10.188, 0.069, 1.716], [7.044, 10.369, 4.543], [4.569, 10.815, 5.824], [8.7, 4.052, 5.341], [9.427, 3.828, 2.873], [2.634, 3.842, 10.862], [0.917, 3.422, 1.903], [0.519, 8.521, 3.041], [0.964, 9.125, 9.478], [9.331, 6.237, 2.079], [5.705, 2.9, 1.326], [7.345, 6.478, 5.321], [4.773, 5.988, 3.387], [5.441, 8.368, 5.932], [2.8, 2.616, 5.574], [7.098, 7.059, 2.817], [1.059, 4.808, 4.408], [9.276, 8.794, 8.576], [5.008, 8.747, 3.436], [0.207, 1.697, 3.774], [7.938, 1.411, 5.508], [6.142, 10.786, 1.241], [3.36, 3.507, 2.745], [7.097, 4.179, 10.706], [9.439, 3.664, 0.287], [9.643, 0.22, 7.169], [10.937, 5.395, 10.404], [10.143, 6.498, 4.738], [10.071, 10.715, 4.475], [0.919, 6.636, 8.125], [9.527, 6.107, 8.114], [3.954, 9.0, 9.486], [10.695, 2.503, 6.07], [5.575, 2.331, 6.194], [5.102, 1.267, 3.492], [8.583, 10.062, 10.875], [7.143, 10.12, 7.383], [7.876, 1.479, 0.288], [8.6, 6.703, 10.389], [1.882, 1.188, 7.863], [3.444, 8.15, 1.519], [1.006, 1.326, 10.887], [8.119, 1.512, 2.844], [10.47, 8.302, 0.378], [4.745, 5.549, 0.947], [1.48, 10.063, 1.095], [1.897, 6.941, 10.543], [3.152, 8.935, 7.072], [6.111, 7.837, 8.526], [4.578, 0.377, 8.399], [6.875, 4.298, 3.018], [9.459, 3.323, 8.305], [8.242, 9.309, 2.374], [10.256, 0.559, 9.436], [1.087, 6.207, 2.076], [2.208, 7.378, 4.913]], "Y": [[7.858, 7.32, 7.39], [7.484, 3.114, 7.117]]}}, "run_times": ["melt and quench on the learned potential PET-MAD-S 1.6 (with VASP's single points, to correct its pressure), 6 runs (99 to 102 atoms): 6,703 to 15,864 s each on 4 vCPUs (AMD EPYC).", "r²SCAN+rVV10 relaxation in VASP, 6 runs (99 to 102 atoms): 354 to 2,585 s each on 16 vCPUs (AMD EPYC, Intel Xeon).", "r²SCAN response to a field in VASP, 4 runs (99 to 102 atoms): 3,583 to 4,807 s each on 16 vCPUs (AMD EPYC).", "r²SCAN+rVV10 force constants in VASP, 4 runs (99 to 102 atoms): 1,069 to 1,288 s each on 16 vCPUs (AMD EPYC, Intel Xeon).", "r²SCAN+rVV10 elastic constants in VASP, 6 runs (99 to 102 atoms): 1,744 to 3,958 s each on 16 vCPUs (AMD EPYC, Intel Xeon).", "HSE06 levels in VASP, 4 runs (99 to 102 atoms): 349 to 1,084 s each on 16 vCPUs (AMD EPYC, Intel Xeon).", "r²SCAN optical spectrum in VASP, 4 runs (99 to 102 atoms): 663 to 1,616 s each on 16 vCPUs (AMD EPYC, Intel Xeon).", "r²SCAN response to a field in VASP (again, by damped steps, as the Born charges had missed their sum rule) (99 atoms): 5,552 s on 16 vCPUs (AMD EPYC)."]}